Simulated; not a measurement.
{"formula": "AgUF6", "space_group": "R-3", "property": "magnetic ground state among collinear orders", "method": {"name": "r²SCAN+U (U = 1 eV on uranium)", "program": "dft", "known_error": "On oxides and halides of Ce and uranium we have tested it on only two measured magnets, which are too few to give its error."}, "notes": ["The moments are spins alone, and a site's is that within a sphere whose radius is about 0.4 of its atom's shortest bond.", "The values with spin–orbit coupling rest on a further run, with no atom moved and the spins started along c. All the others leave it out. A small change in an actinide's spin doesn't show that the coupling matters little.", "The moments on uranium are the spins alone, without the orbital moment, which opposes the spin and is usually as large or larger. The real moments on uranium, and their order, may be quite different, or they may vanish.", "In our tests on UO₂, CeO₂ and CeF₃, the gap in r²SCAN+U was about 1 to 3 eV too narrow (against the measured gaps in Chen and Kaltsoyannis, J. Phys. Chem. C 126, 11426, 2022; Lukens et al., Chemical Science, 2023; and Itoh et al., Journal of Luminescence, 2009).", "With spin–orbit coupling a gap in r²SCAN+U is usually too narrow, so it needn't be nearer the real one than the gap without."], "caution": "Some of these results are doubtful; see the notes after them.", "values": {"magnetic_order": "ferromagnetic", "kind_of_order_is_decided_in_this_method": false, "net_moment_μB_per_formula_unit": 1.0, "magnetisation_T": 0.083, "site_moments_μB": {"U": 0.89}, "with_spin_orbit": {"sizes_of_spin_moments_μB": {"U": 0.83}, "net_spin_moment_μB_per_formula_unit": 0.94}, "without_it_on_the_same_k_points": {"sizes_of_spin_moments_μB": {"U": 0.89}, "net_spin_moment_μB_per_formula_unit": 1.0}, "list_of_orders": [{"order": "spins opposed in none of the U–U pairs at 5.34 Å and all at 6.50 Å", "energy_meV_per_magnetic_atom": -0.1}, {"order": "spins opposed in 2/3 of the U–U pairs at 5.34 Å and 2/3 at 6.50 Å", "energy_meV_per_magnetic_atom": -0.1}, {"order": "spins opposed in 2/3 of the U–U pairs at 5.34 Å and 1/3 at 6.50 Å", "energy_meV_per_magnetic_atom": -0.1}, {"order": "parallel spins", "energy_meV_per_magnetic_atom": 0}]}, "structure": {"cell": {"a": 5.336, "c": 17.185}, "sites": [["Ag", "3a", 0, 0, 0], ["U", "3b", 0, 0, 0.5], ["F", "18f", 0.0126, 0.3559, 0.2383]], "relaxed_in": "r²SCAN+U (U = 1 eV on uranium)", "starting_structure": "a calculated one from the Alexandria database"}, "ground_state": {"method": "r²SCAN+U", "program": "dft", "energy_above_hull_meV_per_atom": 9}, "notes_on_the_results": {"notes": ["By their coarse meshes of k-points, the list's energies can be several meV off.", "The lowest orders that were compared lie within 1 meV per magnetic atom of each other, so in this method the crystal would order only below about 10 K, if at all, unless other pairs of spins couple more strongly.", "The crystal lies 9 meV per atom above another structure of this formula, one from the Materials Project in space group P4_2/mcm.", "The magnetic order is undecided, since the lowest states are too close to rank with confidence. One of them has opposed spins and no net moment, and the values are for another.", "No state is clearly lower than this one, of those found from five collinear starts. The list's distances and energies, per U, are from rougher runs with fewer k-points, on the structure relaxed from parallel spins. With the full k-points, and relaxed only where that promised a gain, the best other state lies 0.1 meV per U lower. That is so slight that parallel spins are shown by convention. The gap depends on the order: in r²SCAN+U and on the same k-points, another state, with opposed spins and no net moment, has a gap that is 0.08 eV wider. The list leaves out the state without moments, which lies at +902.", "The electrons with a U may settle in several states, and this is the lowest that a search found in this cell."]}}